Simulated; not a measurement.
{"formula": "CuAlCr4Se8", "space_group": "F-43m", "property": "magnetic ground state among collinear orders", "method": {"name": "r²SCAN", "program": "dft", "known_error": "On insulators without a U in our tests, it told rightly whether a magnet has a net moment or is an antiferromagnet in 124 of 135, missed measured ordered moments by 0.4 μB on average, and gave an order to 9 of 22 that really have none. Its competing phases and elements may have used one too. Put on one zero, their energies agreed within 0.13 meV per atom in nine of ten, but about one magnetic run in fifty ended in another state."}, "notes": ["The moments are spins alone, and a site's is that within a sphere whose radius is about 0.4 of its atom's shortest bond.", "A label such as Se1 counts that element's sites, in the structure's order."], "caution": "Some of these results are doubtful; see the notes after them.", "structure": {"cell": {"a": 10.488}, "sites": [["Cu", "4a", 0, 0, 0], ["Al", "4c", 0.25, 0.25, 0.25], ["Cr", "16e", 0.6287, 0.6287, 0.6287], ["Se", "16e", 0.3827, 0.3827, 0.3827], ["Se", "16e", 0.8671, 0.8671, 0.8671]], "relaxed_in": "r²SCAN", "starting_structure": "a calculated one from the Materials Project"}, "values": {"magnetic_order": "ferromagnetic", "kind_of_order_is_decided_in_this_method": true, "net_moment_μB_per_formula_unit": 12.0, "magnetisation_T": 0.48, "site_moments_μB": {"Cu": -0.09, "Cr": 2.92, "Se1": -0.06, "Se2": -0.12}, "list_of_orders": [{"order": "parallel spins", "energy_meV_per_magnetic_atom": 0}, {"order": "spins opposed in none of the Cr–Cr pairs at 3.60 Å and half at 3.82 Å", "energy_meV_per_magnetic_atom": 2.7}, {"order": "spins opposed in none of the Cr–Cr pairs at 3.60 Å and 2/3 at 3.82 Å", "energy_meV_per_magnetic_atom": 3.1}, {"order": "spins opposed in 2/3 of the Cr–Cr pairs at 3.60 Å and none at 3.82 Å", "energy_meV_per_magnetic_atom": 25}]}, "ground_state": {"method": "r²SCAN", "program": "dft", "energy_above_hull_meV_per_atom": 0}, "notes_on_the_results": {"notes": ["By their coarse meshes of k-points, the list's energies can be several meV off.", "This is the lowest state found from eight collinear starts. The list's distances and energies, per Cr, are from rougher runs with fewer k-points, on the structure relaxed from parallel spins. With the two compared states relaxed and with the full k-points, the best other state lies 2.2 meV per Cr higher. The gap depends on the magnetic order: on the k-points of the final runs in r²SCAN, an order with opposed spins at +2.2 meV per Cr has a gap about 0.4 eV wider than the given order's. The list leaves out further states, from +33 up.", "Without a U, the gap in r²SCAN of a compound with moments on an open d shell can be several times too narrow."]}}